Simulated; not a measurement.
{"formula": "TeO3", "space_group": "Pna2_1", "property": "spin–orbit splittings at the band edges", "method": {"name": "r²SCAN with spin–orbit coupling", "program": "dft", "known_error": "In our tests on 11 semiconductors with no atom heavier than tellurium, r²SCAN's split-off energies were typically 5% under the measured ones (in Carrier and Wei, arXiv:cond-mat/0403409), while its gaps are usually too narrow, and its spin splittings have had only one test against measurement (Sakano et al., arXiv:1205.3005)."}, "notes": ["The bands, and so the gap, were made self-consistent with spin–orbit coupling, with no atom moved.", "Coordinates of k are in the reciprocal axes of the conventional cell.", "The remaining notes are on the crystal's structure and ground state.", "The gap in r²SCAN is typically 20 to 30% too narrow, by our tests."], "values": {"r²SCAN_gap_without_the_coupling_eV": 1.66, "r²SCAN_gap_with_the_coupling_eV": 1.66, "valence_top_at": "near k = (0.5, 0.25, 0.37)", "conduction_bottom_at": "Γ", "valence_spin_splitting_meV": 1, "conduction_spin_splitting_meV": 0, "conduction_spin_splitting_coefficient_α_eV_Å": "under 0.05"}, "measured": ["Measured on TeO3 (VF3-type rhombohedral (phase I, beta-TeO3), R-3c): band gap 3.25 eV (powder)."], "structure": {"cell": {"a": 9.569, "b": 7.975, "c": 5.051}, "sites": [["Te", "4a", 0.0898, 0.12, 0], ["Te", "4a", 0.1257, 0.5285, 0.2889], ["O", "4a", -0.0014, 0.0701, 0.3284], ["O", "4a", 0.0287, 0.5754, 0.9636], ["O", "4a", 0.065, 0.7506, 0.391], ["O", "4a", 0.1799, 0.3132, 0.1577], ["O", "4a", 0.2064, 0.1415, 0.6767], ["O", "4a", 0.2447, 0.4949, 0.5996]], "relaxed_in": "r²SCAN", "starting_structure": "a calculated one from the Materials Project"}, "ground_state": {"method": "r²SCAN", "program": "dft", "energy_above_hull_meV_per_atom": 61, "magnetic_order": "none"}, "notes_on_the_results": {"notes": ["Without the coupling, neither edge is a threefold level that lies clear of the other bands, so no split-off energy is given.", "Spins at the valence edge: the band's two branches lie 1.5 meV apart. The edge is a valley away from the k-points at which time reversal makes them meet, so it has no linear coefficient.", "Spins at the conduction edge: the band's two branches lie within 1 meV of each other. Near Γ they have no splitting that is linear in k, or one with a coefficient under 0.05 eV Å. The fit gives about 0.006, which is too small to be resolved here.", "The remaining notes are on the crystal's structure and ground state.", "The crystal lies 61 meV per atom above another structure of this formula, a measured one (COD 7035629) in space group R-3c."]}, "run_times": {"this_property": ["r²SCAN+SOC single point with band energies (32 atoms, 24 k-points, with a search for the band edges over many further k-points): 2.5 min on 16 vCPUs (AMD EPYC)."]}}